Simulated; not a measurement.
{"formula": "BaMn3(CO3)4", "space_group": "R32", "property": "magnetic ordering temperature, exchange couplings and magnons", "method": {"name": "r²SCAN+U (U = 1.7 eV on Mn) fit to collinear orders' energies, with a classical Monte Carlo", "program": "The DFT code and UppASD 6.0.2", "known_error": "On oxides and fluorides with a U it was mostly too low, and came within a quarter of the measured ordering temperature for 7 of 9 in our first test but only 1 of 11 in a second, where it gave 0.1 to 2 times the measured one, and it was far too high for a ferromagnetic iodide."}, "notes": ["These values belong to the calculated collinear order, which may well not be the real one, and another order would have others.", "The couplings are from the energies of collinear orders, with the relaxed crystal held. 14 runs were made, in cells of up to 40 atoms. The k-meshes have 20 to 54 points.", "The model leaves out anisotropy, which can hold a collinear order against a small gain.", "The Curie–Weiss temperature is much rougher than an ordering temperature, and can have the wrong sign where couplings compete.", "A coupling's neighbours are the number of such pairs that an atom of its first site has, on average.", "With the same couplings, quantum spins S would have mean-field and Curie–Weiss temperatures (S + 1)/S times as large as these classical ones.", "With a U the couplings and magnons may still be too strong. Classical spins order too low, which can hide that in the temperature.", "The remaining notes are on the crystal's structure and ground state.", "In our tests on oxides of divalent Mn or Ni, the gap in r²SCAN with a U was mostly too narrow, by up to 1.8 eV.", "r²SCAN+U can choose the wrong magnetic order, or give one to a crystal that really has none."], "caution": "Some of these results are doubtful; see the notes after them.", "values": {"neel_temperature_K": null, "mean_field_temperature_K": null, "curie_weiss_temperature_K": -13, "model_keeps_the_order": false, "magnon_bandwidth_meV": null, "mean_spins_with_what_they_induce_μB": {"Mn": 5.0}, "chief_couplings": [{"pair": "Mn–Mn", "distance_Å": 3.5, "neighbours": 2, "spins": "parallel", "J_meV": 0.91}, {"pair": "Mn–Mn", "distance_Å": 4.56, "neighbours": 2, "spins": "67% opposed", "J_meV": -0.44}, {"pair": "Mn–Mn", "distance_Å": 5.0, "neighbours": 4, "spins": "67% opposed", "J_meV": -0.59}, {"pair": "Mn–Mn", "distance_Å": 6.36, "neighbours": 4, "spins": "67% opposed", "J_meV": -0.37}, {"pair": "Mn–Mn", "distance_Å": 6.36, "neighbours": 2, "spins": "67% opposed", "J_meV": -0.22}]}, "structure": {"cell": {"a": 9.888, "c": 8.388}, "sites": [["Ba", "3a", 0, 0, 0], ["Mn", "9d", 0.5433, 0, 0], ["C", "3b", 0, 0, 0.5], ["C", "9e", 0.4539, 0, 0.5], ["O", "9e", 0.5857, 0, 0.5], ["O", "9e", 0.8693, 0, 0.5], ["O", "18f", 0.0059, 0.2116, 0.1933]], "relaxed_in": "r²SCAN+U (U = 1.7 eV on Mn)", "starting_structure": "a calculated one from the Alexandria database"}, "ground_state": {"method": "r²SCAN+U", "program": "dft", "energy_above_hull_meV_per_atom": 34, "magnetic_order": "antiferromagnetic"}, "notes_on_the_results": {"notes": ["They are fitted to E = −Σ J e·e over pairs of unit vectors, so a positive J favours parallel spins. There are 7 couplings, out to 6.6 Å, which take in those of longer bonds. Of the couplings, 2 are too small to tell from none, and taken as none. The fit misses the energies by 0.01 meV per spin, where those energies span 3.5 meV per spin.", "All of one atom's couplings add up to: Mn +3.54 meV. In such a sum each counts as positive where it favours this order. In the model, parallel spins lie 3.4 meV per spin above this order, with the structure held.", "Cooled in UppASD, the model ends in a spiral or canted state, 0.49 meV per spin below this order. That gain is 21.8% of the cooled state's energy. In that state the Mn–Mn pairs at 5.00 Å that are parallel in this order have a mean cosine of −0.50, and the Mn–Mn pairs at 6.36 Å that are parallel in this order have a mean cosine of −0.71.", "In a classical Monte Carlo (UppASD) the cooled state orders at 11 K, against 17 K in mean field. Since that state isn't the collinear order that was calculated, neither of its temperatures is given as a value."]}, "run_times": {"this_property": ["r²SCAN+U single point, 12 runs (40 atoms, spin-polarised): from 14 s (20 k-points) to 26 s (24 k-points) on 16 vCPUs, summing to 3.9 min.", "r²SCAN+U single point, 2 runs (20 atoms, 54 k-points, spin-polarised): 28 to 40 s each on 4 vCPUs (AMD EPYC).", "UppASD, classical Heisenberg Monte Carlo temperature scan with the model's ground state (6 spins and 42 couplings per cell, supercells of some thousands of spins): 30 s on 16 vCPUs (Intel Xeon).", "Together these used 74 vCPU-minutes."]}}